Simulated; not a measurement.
{"formula": "Sn4Te3Se", "space_group": "Cmmm", "property": "optical response and colour of a metal", "method": {"name": "r²SCAN+rVV10", "program": "dft", "known_error": "In our tests on 21 metals, its reflectance near 633 nm missed the measured one by 4 percentage points in the median, but by 19 to 28 in copper, TiN and AuAl₂, and in an earlier test by 38 in VN."}, "notes": ["The spectrum is that of independent particles, without local fields or spin–orbit coupling. The free electrons' damping isn't calculated, but taken as 0.1 eV. The transitions between bands are smeared by 0.1 eV, and their lifetimes, which would smooth peaks and dips, are left out.", "A reflectance is a flat surface's at normal incidence, and the colour is that of its mirror reflection in daylight. They and ε are means over polarisations. The film is free-standing and has that mean ε, and the sunlight is AM1.5G. The sphere is far smaller than the wavelength, and a value for a range is a mean over photon energy. The dip is the lowest clear local minimum from 390 to 750 nm, and its place is only rough."], "caution": "Some of these results are doubtful; see the notes after them.", "values": {"unscreened_plasma_energy_of_free_electrons_eV": null, "polarisation_of_plasmon_and_onset": "none, as they are those of the mean ε", "lowest_plasmon_eV": null, "interband_onset_eV": null, "reflectance_percent": {"450 nm": 70, "550 nm": 73, "633 nm": 73, "650 nm": 72}, "permittivity_at_633_nm": {"ε1": -15, "ε2": 54}, "dip_in_reflectance": {"wavelength_nm": 500, "reflectance_percent": 69}, "interband_ε2": {"0.5 eV": 12, "0.75 eV": 23, "1 eV": 39, "1.25 eV": 55, "1.5 eV": 61, "2 eV": 51, "3 eV": 16, "5 eV": 2.5}, "plasmonic_quality_−ε1/ε2_at_633_nm": 0.27, "colour_CIELAB": {"L*": 88, "a*": 1, "b*": 2, "C*": 2}, "sunlight_absorbed_by_an_opaque_piece_percent": 32, "daylight_through_a_10_nm_film_percent": 10, "width_of_hyperbolic_range_eV": 0.0, "absorption_of_a_small_sphere_in_water_um2_per_um3": {"400 to 700 nm": 8.2, "700 to 1350 nm": 1.7}, "mean_interband_ε2_from_800_to_2500_nm": 40}, "structure": {"cell": {"a": 8.828, "b": 12.493, "c": 4.419}, "sites": [["Sn", "4g", 0.239, 0, 0], ["Sn", "4j", 0, 0.2441, 0.5], ["Te", "2c", 0.5, 0, 0.5], ["Te", "4e", 0.25, 0.25, 0], ["Se", "2d", 0, 0, 0.5]], "relaxed_in": "r²SCAN+rVV10", "starting_structure": "a calculated one from the Alexandria database"}, "ground_state": {"method": "r²SCAN+rVV10", "program": "dft", "energy_above_hull_meV_per_atom": 23, "magnetic_order": "none"}, "notes_on_the_results": {"notes": ["In this method it is a semimetal, whose few free carriers depend on how the Fermi level is smeared. Their plasma energy comes out about 0.5 eV (0.5 along a, 0.5 along b and 0.4 along c), which is too rough to count as a value, and the plasmon gets none either.", "Up to 8 eV, the mean ε₂ of the transitions between bands has local peaks of 67 at 1.7 eV and 5.2 at 7.2 eV. It is already over 1 at 0.3 eV, the lowest energy that is looked at, so no onset is given.", "At 633 nm, depending on the polarisation, it reflects 72% along a, 74% along b and 71% along c, a contrast of 3 points.", "The absorption of a small sphere of it in water has no strong, clear peak between 0.5 and 5 eV, but rises to 216 μm² per μm³ by 5 eV. The sphere's plasmon needs ε₁ near −3.5 and a small ε₂.", "The remaining notes are on the crystal's structure and ground state.", "The ground state's bands, in r²SCAN+rVV10, touch or overlap only slightly, and that functional can close a real gap."]}, "run_times": {"this_property": ["r²SCAN+rVV10 single point with independent-particle optics (8 atoms, 250 k-points, 66 empty bands): 45 min on 4 vCPUs (AMD EPYC)."]}}